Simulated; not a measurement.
{"formula": "AgBiSCl2", "space_group": "Cmcm", "property": "point defect", "of": {"defect": "interstitial Cl"}, "method": {"name": "HSE06 supercell at one k-point, with the atoms held where r²SCAN left them after a search in PBEsol, and corrected for its size", "program": "VASP 6.6.1, with our DFT code for the band gap and the permittivities, and pydefect 0.10.1 for the correction"}, "notes": ["Charges from +1 to −1 were calculated, in a supercell of 50 atoms whose images lie 11.3 Å apart. There, at one mean-value k-point, away from Γ, VASP relaxed ten defect structures with PBEsol, and then, with r²SCAN, the best at each charge that the defect held. A relaxation stops, often at its first step in the second functional, once it is predicted to gain under 4 meV more in the first or 8 meV in the second, and that gain is counted. One that runs out of steps may have up to 50 meV left. The size correction (after Kumagai and Oba) uses a static permittivity taken as 14 to 166 by axis. In our DFT code's perturbation theory with r²SCAN a polar vibration is too near zero in frequency to fix the permittivity, and that vibration is taken as real and very soft.", "The remaining notes are on the crystal's structure and ground state.", "r²SCAN puts Cu's and Ag's filled d levels too high, so such a compound's gap is typically 1 to 2 eV too narrow, and can close.", "With spin–orbit coupling a gap in r²SCAN is usually too narrow, so it needn't be nearer the real one than the gap without."], "caution": "Some of these results are doubtful; see the notes after them.", "structure": {"cell": {"a": 4.022, "b": 13.846, "c": 8.741}, "sites": [["Ag", "4a", 0, 0, 0], ["Bi", "4c", 0, 0.2911, 0.25], ["S", "4c", 0, 0.9186, 0.25], ["Cl", "8f", 0, 0.3427, 0.5614]], "relaxed_in": "r²SCAN", "starting_structure": "a measured one from the Crystallography Open Database"}, "values": {"host_band_gap_eV": 1.96, "stable_charges": [1, -1], "transition_levels": [{"charges": "+1/-1", "above_valence_band_eV": 0.86, "below_conduction_band_eV": 1.1}]}, "ground_state": {"method": "r²SCAN", "program": "our DFT code", "energy_above_hull_meV_per_atom": 0, "magnetic_order": "none"}, "notes_on_the_results": {"notes": ["VASP then ran HSE06 on four of the defect's structures and on the perfect cell, with the atoms held. Those are the states that were stable in r²SCAN or might become so, and the hybrid hasn't tested any other charge. The valence-band top is the perfect cell's highest level, moved by r²SCAN's step from its k-point to the true top, and the gap of 2.0 eV is HSE06's by our DFT code. These values leave out spin–orbit coupling, which narrows the ground state's gap by 0.39 eV.", "As the Fermi level rises through the gap, the defect's charge goes from +1 to −1. (+1/−1) lies 0.86 eV above the valence-band top and 1.10 eV below the conduction-band bottom. It takes more than one electron at once (negative U), and there the charge 0 lies 0.55 eV higher.", "Counting from the valence-band top, the study from r²SCAN's energies, in the same gap, has (+1/−1) at 0.79 eV.", "At a charge of −1, it has 2 Ag at 2.64 Å, 1 Bi at 2.70 Å, 1 S at 2.97 Å and 4 Cl at 3.08 to 3.11 Å. At a charge of +1, it has 1 S at 2.01 Å, and one Ag atom has moved 2.1 Å away from it.", "Only its likeliest places were calculated, so a lower one may have been missed. At a charge of +1 it has pushed one Ag so far that it may have taken that atom's site, and left that atom as the interstitial. The two may then cost less apart. Only the nearest neighbours are listed, so longer bonds may be left out."], "on_the_method": {"known_error": "This sort of defect wasn't checked systematically, but donors' levels deeper than 0.1 eV were 0.3 eV from measured ones on average, and anion vacancies' 0.5 eV."}}, "run_times": {"this_property": ["Our DFT code, r²SCAN single point, 2 runs (10 atoms): 8 s (40 k-points) and 18 s (162 k-points) on 4 vCPUs (AMD EPYC).", "Our DFT code, HSE06 single point with band energies (10 atoms, 81 k-points, bands at 2 k-points): 68 s on 16 vCPUs (AMD EPYC).", "Our DFT code, r²SCAN single point with band energies (10 atoms, 96 k-points, bands at 4 k-points): 12 s on 4 vCPUs (Intel Xeon).", "Our DFT code, r²SCAN DFPT Γ-point phonons, permittivity and Born charges with their ground state (10 atoms, 120 k-points, further k-points of its own for the field's response): 61 s on 16 vCPUs (AMD EPYC).", "Our DFT code, r²SCAN DFPT Γ-point phonons with their ground state (10 atoms, 400 k-points): 73 s on 16 vCPUs (AMD EPYC).", "pydefect, finite-size charge corrections, 19 runs: 2 to 3 s each on 4 vCPUs, summing to 47 s.", "Its runs, timed or not, include those on the perfect crystal, and the semilocal search for the defect's structures."]}}